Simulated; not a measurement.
{"material": "amorphous Si₃₅H₂₉C₂₄N₁₂ at 2.510 g/cm³", "family": "covalent amorphous films", "design": {"base": "Si", "second": "H", "second_percent": 29, "third": "C", "third_percent": 24, "fourth": "N", "fourth_percent": 12, "packing": 103}, "nominal_atomic_percent": {"C": 24.0, "H": 29.0, "N": 12.0, "Si": 35.0}, "method": "One cell of this glass, which learned potentials quenched from the melt and DFT then relaxed. One cell's values scatter about the glass's. Springs hindered gas molecules from forming while it was hot, and where there is Si they also hinder any O from bonding to C or H. The density is an input. So fast a quench leaves far more dangling bonds than a real film has, and the composition may really crystallise or unmix. VASP then calculated the cells in r²SCAN+rVV10 at one k-point, without spin. A cell counts as relaxed if no force is over 0.15 eV/Å. A learned potential proposes how the ions follow a strain or a field, and directions in which it slides are pinned. That can leave one cell's modulus a fifth too high. The moduli are Voigt's averages, an upper bound. Neighbours are counted within 0.4 Å of the sum of their covalent radii but not across four-membered rings, and their means are over the atoms other than hydrogen. The mean bond length averages each kind of bond's median, and leaves out bonds to hydrogen. The formation energy is from the elements' crystals and molecules, whose runs had their own cutoff and k-meshes, with no correction. The electrons' responses are plain r²SCAN's. The spectrum is of independent electrons on a finer mesh, with the empty bands raised by HSE06's shift. The index is at 633 nm, from ε∞ in a finite field, with that spectrum's dispersion. A defect's absorption can pull a cell's index below √ε∞.", "check_against_measurements": {"summary": "Against measurements on deposited films, at their measured densities, this method's mean error, and its root-mean-square error in a change, were: Young's modulus 15% high and 31% (9 cases, and 4 with no value); index 31% high and 76% (10 cases, and 7 with no value); dielectric constant κ 4% low and 23% (13 cases, and 1 with no value). Over amorphous materials of all sorts, they were 1% high and 2% for 50 bond lengths, and 1% high and 13% for 53 coordination numbers. The index did no better than predicting no change. No formation energy or thermal conductivity was compared.", "properties": {"Young's modulus": {"bar": "missed, with an error in a change of 31%, against a bar of 22% and 143% for predicting no change", "least_change_taken_as_resolved": "37%"}, "dielectric constant κ": {"bar": "missed, with an error in a change of 23%, against a bar of 15% and 40% for predicting no change", "least_change_taken_as_resolved": "27%"}, "mean bond length": {"bar": "missed, with an error in a change of 2.7% among films, against a bar of 2% and 22% for predicting no change", "least_change_taken_as_resolved": "4%"}, "mean coordination number": {"bar": "missed, with an error in a change of 13% (15% among films), against a bar of 10% and 69% for predicting no change", "least_change_taken_as_resolved": "17%"}}, "failed": {"refractive index": "an error in a change of 76%, against a bar of 3.5% and 18% for predicting no change"}}, "atoms_in_the_cell": {"C": 30, "H": 35, "N": 15, "Si": 43}, "density_g_per_cm3": 2.51, "youngs_modulus_gpa": 195.932, "mean_coordination": 3.83, "mean_bond_length_angstrom": 1.853, "formation_energy_ev_per_atom": -0.198, "pressure_gpa": 0.251, "static_dielectric_constant": 8.322, "refractive_index": 2.385, "bulk_modulus_gpa": 117.116, "shear_modulus_gpa": 80.223, "electronic_dielectric_constant": 5.219, "hse06_gap_between_levels_at_gamma_ev": 1.789, "failures": [], "structure_from_the_learned_potential": {"cubic_cell_side_angstrom": 10.626, "positions_angstrom": {"C": [[8.002, 1.618, 9.552], [10.261, 4.94, 7.277], [7.497, 4.41, 8.722], [6.311, 7.807, 3.489], [10.223, 2.95, 4.993], [6.449, 0.074, 2.194], [4.797, 0.601, 4.8], [5.471, 3.48, 6.415], [1.234, 0.012, 2.012], [1.005, 7.556, 1.893], [9.142, 4.104, 2.445], [0.456, 1.772, 7.819], [7.541, 2.144, 4.105], [4.871, 3.408, 3.538], [6.054, 8.692, 6.996], [3.483, 6.938, 0.283], [2.47, 7.101, 7.39], [9.337, 7.7, 6.049], [4.974, 2.63, 9.401], [8.363, 2.235, 6.822], [8.232, 9.718, 8.207], [6.579, 2.996, 1.206], [3.707, 1.288, 1.805], [7.98, 4.884, 5.449], [2.22, 4.139, 6.224], [1.277, 8.154, 4.417], [2.106, 4.102, 8.929], [3.625, 6.35, 3.147], [10.171, 10.563, 5.441], [3.691, 9.142, 2.514]], "H": [[6.69, 6.856, 3.847], [9.35, 6.657, 3.148], [6.366, 10.391, 1.148], [3.86, 5.606, 3.921], [5.414, 4.355, 3.571], [9.337, 8.871, 3.552], [7.837, 0.854, 10.315], [3.881, 6.8, 9.898], [9.355, 9.529, 1.705], [6.862, 5.298, 8.85], [6.642, 7.888, 2.454], [5.649, 5.769, 1.286], [10.45, 5.721, 4.731], [3.881, 3.592, 3.959], [7.736, 7.034, 7.897], [9.64, 6.169, 0.798], [6.837, 8.577, 4.051], [6.576, 7.928, 9.639], [5.353, 8.848, 0.466], [5.762, 6.293, 5.742], [7.616, 5.493, 0.591], [6.886, 5.263, 2.851], [5.66, 10.14, 9.491], [9.661, 8.251, 10.054], [7.174, 5.485, 5.036], [9.766, 4.987, 2.489], [7.047, 9.935, 2.686], [2.028, 1.403, 10.232], [9.177, 6.592, 9.221], [4.625, 5.163, 9.505], [8.623, 8.037, 1.481], [4.727, 1.687, 9.914], [10.081, 7.86, 6.861], [7.267, 10.333, 5.36], [0.299, 0.36, 4.752]], "N": [[0.576, 9.292, 8.184], [3.826, 6.365, 7.221], [10.221, 0.124, 10.239], [3.34, 1.726, 7.155], [9.179, 1.377, 1.913], [1.148, 2.738, 2.107], [2.226, 10.16, 6.23], [10.421, 2.865, 10.569], [3.998, 8.185, 5.241], [1.153, 5.187, 0.642], [3.614, 4.126, 1.082], [2.227, 1.905, 4.446], [1.545, 4.819, 3.458], [6.034, 0.832, 7.348], [2.845, 9.52, 10.219]], "Si": [[4.206, 5.812, 1.485], [1.492, 5.346, 7.461], [4.936, 2.141, 7.612], [7.494, 4.551, 1.72], [1.612, 6.87, 0.302], [0.691, 10.61, 6.987], [5.748, 2.352, 4.766], [3.122, 0.909, 5.615], [4.742, 2.858, 1.785], [9.78, 9.446, 9.211], [1.732, 6.574, 3.393], [10.122, 0.051, 1.339], [9.767, 7.191, 1.835], [7.905, 8.248, 7.068], [8.7, 3.677, 4.2], [3.754, 4.025, 9.824], [10.099, 2.781, 1.628], [2.055, 2.767, 7.634], [7.474, 1.626, 2.309], [5.925, 10.324, 6.038], [2.073, 1.474, 2.77], [3.984, 4.768, 6.335], [4.675, 0.098, 2.888], [6.484, 9.145, 8.797], [1.78, 9.037, 2.741], [2.468, 0.342, 0.522], [0.524, 4.286, 9.965], [1.864, 4.251, 1.86], [4.458, 7.899, 3.608], [4.985, 7.378, 6.38], [7.687, 0.914, 7.915], [3.923, 8.668, 0.692], [9.31, 5.168, 8.875], [9.497, 5.858, 5.844], [2.408, 8.445, 5.837], [1.356, 3.485, 4.663], [10.124, 8.792, 4.791], [1.842, 8.36, 9.028], [8.975, 1.449, 5.217], [6.828, 3.003, 9.903], [10.042, 3.035, 6.828], [7.287, 3.812, 6.878], [9.953, 1.654, 9.494]]}}, "structure_relaxed_by_dft": {"cubic_cell_side_angstrom": 10.626, "positions_angstrom": {"C": [[8.017, 1.601, 9.541], [10.264, 4.941, 7.29], [7.509, 4.401, 8.72], [6.31, 7.786, 3.545], [10.231, 2.939, 4.985], [6.448, 0.075, 2.176], [4.799, 0.586, 4.791], [5.491, 3.437, 6.402], [1.239, 0.024, 2.01], [0.99, 7.577, 1.894], [9.141, 4.115, 2.448], [0.448, 1.748, 7.84], [7.555, 2.122, 4.1], [4.894, 3.371, 3.507], [6.026, 8.717, 7.008], [3.474, 6.956, 0.233], [2.463, 7.148, 7.449], [9.309, 7.687, 6.044], [4.99, 2.631, 9.379], [8.381, 2.23, 6.814], [8.232, 9.72, 8.199], [6.599, 3.005, 1.186], [3.708, 1.294, 1.781], [7.977, 4.876, 5.438], [2.193, 4.106, 6.226], [1.278, 8.141, 4.427], [2.098, 4.108, 8.936], [3.628, 6.358, 3.057], [10.173, 10.552, 5.438], [3.69, 9.145, 2.521]], "H": [[6.639, 6.853, 4.002], [9.382, 6.624, 3.179], [6.351, 10.417, 1.119], [3.88, 5.644, 3.881], [5.426, 4.328, 3.554], [9.329, 8.854, 3.546], [7.833, 0.834, 10.3], [3.841, 6.83, 9.828], [9.369, 9.51, 1.732], [6.857, 5.285, 8.835], [6.675, 7.779, 2.513], [5.653, 5.762, 1.225], [10.45, 5.707, 4.729], [3.903, 3.569, 3.923], [7.702, 7.048, 7.922], [9.633, 6.208, 0.798], [6.821, 8.594, 4.074], [6.564, 7.98, 9.647], [5.339, 8.887, 0.453], [5.93, 6.292, 6.068], [7.632, 5.528, 0.595], [6.855, 5.29, 2.829], [5.668, 10.202, 9.515], [9.625, 8.234, 10.061], [7.159, 5.471, 5.037], [9.774, 4.99, 2.525], [7.047, 9.92, 2.655], [2.011, 1.432, 10.228], [9.131, 6.614, 9.193], [4.649, 5.176, 9.529], [8.591, 8.045, 1.556], [4.725, 1.681, 9.876], [10.024, 7.866, 6.88], [7.267, 10.329, 5.331], [0.318, 0.342, 4.759]], "N": [[0.546, 9.288, 8.193], [3.808, 6.445, 7.435], [10.211, 0.108, 10.263], [3.345, 1.71, 7.161], [9.189, 1.389, 1.912], [1.162, 2.748, 2.063], [2.224, 10.155, 6.226], [10.405, 2.887, 10.554], [4.0, 8.107, 5.261], [1.16, 5.213, 0.652], [3.612, 4.122, 1.057], [2.23, 1.9, 4.439], [1.563, 4.816, 3.453], [6.042, 0.821, 7.349], [2.823, 9.524, 10.213]], "Si": [[4.203, 5.823, 1.422], [1.528, 5.328, 7.453], [4.95, 2.152, 7.583], [7.496, 4.57, 1.716], [1.603, 6.896, 0.304], [0.687, 10.607, 6.994], [5.76, 2.348, 4.779], [3.13, 0.906, 5.618], [4.753, 2.858, 1.758], [9.757, 9.441, 9.228], [1.755, 6.57, 3.375], [10.12, 0.049, 1.361], [9.759, 7.202, 1.869], [7.869, 8.242, 7.064], [8.702, 3.669, 4.202], [3.77, 4.028, 9.779], [10.103, 2.803, 1.623], [2.061, 2.774, 7.617], [7.479, 1.627, 2.301], [5.927, 10.321, 6.035], [2.08, 1.491, 2.762], [4.009, 4.843, 6.028], [4.673, 0.099, 2.88], [6.46, 9.196, 8.791], [1.785, 9.047, 2.745], [2.462, 0.359, 0.506], [0.533, 4.305, 9.971], [1.895, 4.257, 1.848], [4.45, 7.877, 3.617], [4.959, 7.324, 6.484], [7.695, 0.912, 7.901], [3.912, 8.67, 0.688], [9.296, 5.188, 8.872], [9.495, 5.843, 5.848], [2.416, 8.426, 5.86], [1.36, 3.494, 4.683], [10.125, 8.777, 4.791], [1.831, 8.367, 9.009], [8.985, 1.437, 5.204], [6.838, 2.993, 9.883], [10.063, 3.032, 6.826], [7.271, 3.794, 6.86], [9.96, 1.641, 9.499]]}}, "run_times": ["melt and quenches on learned NEPs in LAMMPS, and an anneal on PET-MAD-S 1.6, 6 runs (122 to 128 atoms): 5,807 to 8,301 s each on 4 vCPUs (AMD EPYC).", "r²SCAN+rVV10 relaxation in VASP, 6 runs (122 to 128 atoms): 295 to 1,820 s each on 16 vCPUs (AMD EPYC, Intel Xeon).", "r²SCAN response to a field in VASP, 4 runs (123 to 128 atoms): 472 to 1,606 s each on 16 vCPUs (AMD EPYC, Intel Xeon).", "r²SCAN+rVV10 force constants in VASP, 4 runs (123 to 128 atoms): 575 to 858 s each on 16 vCPUs (AMD EPYC, Intel Xeon).", "r²SCAN+rVV10 elastic constants in VASP, 6 runs (122 to 128 atoms): 508 to 1,572 s each on 16 vCPUs (AMD EPYC, Intel Xeon).", "HSE06 levels in VASP, 4 runs (123 to 128 atoms): 90 to 171 s each on 16 vCPUs (AMD EPYC, Intel Xeon).", "r²SCAN optical spectrum in VASP, 4 runs (123 to 128 atoms): 294 to 446 s each on 16 vCPUs (AMD EPYC, Intel Xeon)."]}